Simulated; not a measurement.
{"formula": "Ca(VO)2(PO4)2·4H2O", "space_group": "P1", "property": "band gap", "method": {"name": "HSE06, without phonons or spin–orbit coupling", "program": "dft", "known_error": "In our tests on seven magnetic oxides of Ti or V, HSE06's gap was 0.9 to 2.2 eV wider than the measured one."}, "notes": ["The least direct gap is taken within one spin.", "HSE06's band edges were sought on its k-mesh, at points where the ground state's bands lie at or near their edges, and where its own levels pointed to a narrower gap. So a place that symmetry doesn't fix is usually taken from those bands, and is only rough.", "Excitations within a partly filled d shell can absorb light far below this gap.", "Coordinates of k are in the reciprocal axes of the conventional cell.", "The remaining notes are on the crystal's structure and ground state.", "r²SCAN+U can choose the wrong magnetic order, or give one to a crystal that really has none.", "A U can give moments to a compound with one d electron that really has none, as it does the metal SrVO₃, and VO₂, whose ions really pair."], "caution": "The crystal's structure or ground state is in some doubt; see the notes after the results.", "structure": {"cell": {"a": 6.343, "b": 6.34, "c": 6.599, "alpha": 107.06, "beta": 94.07, "gamma": 89.69}, "sites": [["Ca", "1a", -0.0139, -0.0087, -0.0114], ["V", "1a", 0.2022, 0.5293, 0.6233], ["V", "1a", 0.6919, 0.9619, 0.4438], ["H", "1a", 0.105, 0.5558, 0.0434], ["H", "1a", 0.2954, 0.7223, 0.1273], ["H", "1a", 0.3349, 0.213, 0.9181], ["H", "1a", 0.3435, 0.2817, 1.1697], ["H", "1a", 0.6017, 0.751, 0.9455], ["H", "1a", 0.5429, 0.9937, 0.0551], ["H", "1a", 0.8158, 0.4645, 0.1584], ["H", "1a", 0.832, 0.3973, 0.9085], ["P", "1a", 0.1925, 0.9972, 0.5222], ["P", "1a", 0.693, 0.4976, 0.5391], ["O", "1a", 0.1684, 0.8551, 0.6732], ["O", "1a", 0.196, 0.4569, 0.3707], ["O", "1a", 0.1979, 0.6583, 0.0023], ["O", "1a", 0.2219, 0.234, 0.6719], ["O", "1a", 0.3417, 0.1561, 0.0416], ["O", "1a", 0.381, 0.9239, 0.3871], ["O", "1a", 0.514, 0.5717, 0.691], ["O", "1a", 0.6488, 0.8797, 0.0658], ["O", "1a", 0.6643, 0.2572, 0.404], ["O", "1a", 0.702, 0.6322, 0.3789], ["O", "1a", 0.7367, 0.0217, 0.6969], ["O", "1a", 0.893, 0.3737, 0.0393], ["O", "1a", 0.8966, 0.5358, 0.6895], ["O", "1a", 0.9959, 0.9732, 0.3638]], "relaxed_in": "r²SCAN+U (U = 1 eV on V)", "starting_structure": "a measured one from the Crystallography Open Database"}, "values": {"band_gap_eV": 3.76, "gap_type": "indirect", "valence_top_at": "zone-boundary point k = (0, 0, 0.5)", "conduction_bottom_at": "near k = (0.47, 0.51, −0.12)", "least_direct_gap_eV": 3.9, "least_direct_gap_at": "near k = (−0.02, 0.22, 0.02)", "sizes_of_the_largest_moments_within_atomic_spheres_μB": {"V": 0.72, "O": 0.11}}, "ground_state": {"method": "r²SCAN+U", "program": "dft", "energy_above_hull_meV_per_atom": 0, "band_gap_eV": 2.07, "magnetic_order": "ferromagnetic", "kind_of_order_is_decided_in_this_method": false}, "notes_on_the_results": {"notes": ["Both edges belong to the majority spin.", "The remaining notes are on the crystal's structure and ground state.", "The magnetic order is undecided, since the lowest states are too close to rank with confidence."]}, "run_times": {"this_property": ["HSE06 single point with band energies (27 atoms, 36 k-points, bands at 8 k-points, spin-polarised): 1.9 min on 16 vCPUs (AMD EPYC)."]}}